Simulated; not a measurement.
{"series": "The ions of HfMe₄₋ₙ(NMe2)ₙ, in the gas", "what_changes": "the number of Me ligands that NMe2 replaces, n", "about": "These values are gathered from the members' own records, and the series may have further members that aren't given here. A pair of members is compared in the methods that have both. The methods disagree on it if two put it in opposite orders, each by more than any stated margin, and it's otherwise too close to tell if one is within that margin. Signs are counted likewise. A percentage is null where the mean size is within the margin. Agreement between methods doesn't show that they're right.", "quantities": [{"quantity": "the vertical ionisation energy, in eV", "methods_and_checks": ["Single points in PySCF, in a triple-zeta basis with diffuse functions (quadruple zeta for CCSD(T)), on ωB97X-D3(BJ) structures, with a shared spin–orbit shift and, unless the value is vertical, zero-point energy. A member may never have been made. The check that follows covers only the members that are marked as within it. On 24 measured vertical ionisation energies of transition metals' compounds (d⁰ and d¹⁰ halides and oxides, metallocenes and two carbonyls), ωB97M-V is off by a mean of 0.22 eV (2.3%), which passes the limit of 5% that was set beforehand, as do its trends."], "members": [{"member": "HfMe4", "ωB97M-V": 9.54, "PBE0-D3(BJ)": 9.2, "r²SCAN-D4": 8.85, "B2GP-PLYP-D3(BJ)": 9.37, "CCSD(T)": 9.55}, {"member": "Hf(NMe2)4", "ωB97M-V": 7.58, "PBE0-D3(BJ)": 7.06, "r²SCAN-D4": 6.7, "B2GP-PLYP-D3(BJ)": 7.54}], "agreement": {"margin": 0.05, "all methods": {"on_each_member's_sign": {"agree": 2, "disagree": 0}, "on_each_pair's_order": {"agree": 1, "disagree": 0}}, "PBE0-D3(BJ) against ωB97M-V": {"on_each_member's_sign": {"agree": 2, "disagree": 0}, "on_each_pair's_order": {"agree": 1, "disagree": 0}, "mean_difference": -0.43, "mean_absolute_difference_as_percent_of_the_mean_size": 5.0, "mean_absolute_difference_in_changes_between_members_as_percent_of_their_mean_size": 9.2}, "r²SCAN-D4 against ωB97M-V": {"on_each_member's_sign": {"agree": 2, "disagree": 0}, "on_each_pair's_order": {"agree": 1, "disagree": 0}, "mean_difference": -0.785, "mean_absolute_difference_as_percent_of_the_mean_size": 9.2, "mean_absolute_difference_in_changes_between_members_as_percent_of_their_mean_size": 9.7}, "B2GP-PLYP-D3(BJ) against ωB97M-V": {"on_each_member's_sign": {"agree": 2, "disagree": 0}, "on_each_pair's_order": {"agree": 1, "disagree": 0}, "mean_difference": -0.105, "mean_absolute_difference_as_percent_of_the_mean_size": 1.2, "mean_absolute_difference_in_changes_between_members_as_percent_of_their_mean_size": 6.6}}}, {"quantity": "the adiabatic ionisation energy, in eV", "methods_and_checks": ["Single points in PySCF, in a triple-zeta basis with diffuse functions (quadruple zeta for CCSD(T)), on ωB97X-D3(BJ) structures, with a shared spin–orbit shift and, unless the value is vertical, zero-point energy. A member may never have been made. Each ion has the lowest form that any start reached. Other isomers weren't searched for, and may lie lower. The check that follows covers only the members that are marked as within it. On 23 measured adiabatic ionisation energies of transition metals' compounds (small oxides, carbonyls, Cp compounds and three monofluorides), ωB97M-V is off by a mean of 0.22 eV (2.9%), which passes the limit of 5% that was set beforehand, as do its trends."], "members": [{"member": "HfMe4", "ωB97M-V": 8.79, "PBE0-D3(BJ)": 8.59, "r²SCAN-D4": 8.46, "B2GP-PLYP-D3(BJ)": 8.68, "CCSD(T)": 8.79}, {"member": "Hf(NMe2)4", "ωB97M-V": 6.95, "PBE0-D3(BJ)": 6.75, "r²SCAN-D4": 6.57, "B2GP-PLYP-D3(BJ)": 6.89}], "agreement": {"margin": 0.05, "all methods": {"on_each_member's_sign": {"agree": 2, "disagree": 0}, "on_each_pair's_order": {"agree": 1, "disagree": 0}}, "PBE0-D3(BJ) against ωB97M-V": {"on_each_member's_sign": {"agree": 2, "disagree": 0}, "on_each_pair's_order": {"agree": 1, "disagree": 0}, "mean_difference": -0.2, "mean_absolute_difference_as_percent_of_the_mean_size": 2.5, "mean_absolute_difference_in_changes_between_members_as_percent_of_their_mean_size": 0.0}, "r²SCAN-D4 against ωB97M-V": {"on_each_member's_sign": {"agree": 2, "disagree": 0}, "on_each_pair's_order": {"agree": 1, "disagree": 0}, "mean_difference": -0.355, "mean_absolute_difference_as_percent_of_the_mean_size": 4.5, "mean_absolute_difference_in_changes_between_members_as_percent_of_their_mean_size": 2.7}, "B2GP-PLYP-D3(BJ) against ωB97M-V": {"on_each_member's_sign": {"agree": 2, "disagree": 0}, "on_each_pair's_order": {"agree": 1, "disagree": 0}, "mean_difference": -0.085, "mean_absolute_difference_as_percent_of_the_mean_size": 1.1, "mean_absolute_difference_in_changes_between_members_as_percent_of_their_mean_size": 2.7}}}, {"quantity": "the adiabatic electron affinity, in eV", "methods_and_checks": ["Single points in PySCF, in a triple-zeta basis with diffuse functions (quadruple zeta for CCSD(T)), on ωB97X-D3(BJ) structures, with a shared spin–orbit shift and, unless the value is vertical, zero-point energy. A member may never have been made. Each ion has the lowest form that any start reached. Other isomers weren't searched for, and may lie lower. The check that follows covers only the members that are marked as within it. On 36 measured adiabatic electron affinities of transition metals' compounds (mostly oxides and carbonyls, with only two halides), ωB97M-V is off by a mean of 0.20 eV (9.8%), which passes the limit of 12% that was set beforehand, as do its trends."], "members": [{"member": "HfMe4", "note": "In ωB97M-V the anion lies above the neutral and a free electron, so it's at best metastable.", "ωB97M-V": -0.31, "PBE0-D3(BJ)": -0.3, "r²SCAN-D4": -0.28, "B2GP-PLYP-D3(BJ)": -0.31, "CCSD(T)": -0.19}, {"member": "Hf(NMe2)4", "note": "In ωB97M-V the anion lies above the neutral and a free electron, so it's at best metastable.", "ωB97M-V": -0.72, "PBE0-D3(BJ)": -0.66, "r²SCAN-D4": -0.55, "B2GP-PLYP-D3(BJ)": -0.73}], "agreement": {"margin": 0.05, "all methods": {"on_each_member's_sign": {"agree": 2, "disagree": 0}, "on_each_pair's_order": {"agree": 1, "disagree": 0}}, "PBE0-D3(BJ) against ωB97M-V": {"on_each_member's_sign": {"agree": 2, "disagree": 0}, "on_each_pair's_order": {"agree": 1, "disagree": 0}, "mean_difference": 0.035, "mean_absolute_difference_as_percent_of_the_mean_size": 6.8, "mean_absolute_difference_in_changes_between_members_as_percent_of_their_mean_size": 12.2}, "r²SCAN-D4 against ωB97M-V": {"on_each_member's_sign": {"agree": 2, "disagree": 0}, "on_each_pair's_order": {"agree": 1, "disagree": 0}, "mean_difference": 0.1, "mean_absolute_difference_as_percent_of_the_mean_size": 19.4, "mean_absolute_difference_in_changes_between_members_as_percent_of_their_mean_size": 34.1}, "B2GP-PLYP-D3(BJ) against ωB97M-V": {"on_each_member's_sign": {"agree": 2, "disagree": 0}, "on_each_pair's_order": {"agree": 1, "disagree": 0}, "mean_difference": -0.005, "mean_absolute_difference_as_percent_of_the_mean_size": 1.0, "mean_absolute_difference_in_changes_between_members_as_percent_of_their_mean_size": 2.4}}}, {"quantity": "the peak of the total cross section for ionisation by electrons, in Å²", "methods_and_checks": ["The binary-encounter-Bethe (BEB) model, on PySCF's Hartree–Fock orbitals with its threshold moved to DFT's ionisation energy, or on G₀W₀'s levels from ωB97X-D3(BJ). Both have core potentials beyond Ne. On 1 measured peak cross section of a transition metal's compound, BEB on Hartree–Fock's levels is off by 0.30 Å² (2.0%), but that is too few to judge."], "members": [{"member": "HfMe4", "BEB on Hartree–Fock's levels": 17.4, "BEB on G₀W₀'s levels": 18.8}, {"member": "Hf(NMe2)4", "BEB on Hartree–Fock's levels": 35.7, "BEB on G₀W₀'s levels": 40.8}], "agreement": {"BEB on G₀W₀'s levels against BEB on Hartree–Fock's levels": {"on_each_member's_sign": {"agree": 2, "disagree": 0}, "on_each_pair's_order": {"agree": 1, "disagree": 0}, "mean_difference": 3.25, "mean_absolute_difference_as_percent_of_the_mean_size": 12.2, "mean_absolute_difference_in_changes_between_members_as_percent_of_their_mean_size": 20.2}}}, {"quantity": "the mean static electronic polarisability, in Å³", "methods_and_checks": ["ωB97M-V without its VV10 term, in PySCF, with all electrons in x2c-TZVPPall and diffuse functions. The polarisability is the electronic part alone, from the dipole in small static fields. The check that follows covers only the members that are marked as within it. On 16 measured polarisabilities (of hydrides, halides, three metallocenes and OsO4), ωB97M-V is off by a mean of 0.31 Å³ (3.6%), which passes the limit of 6% that was set beforehand, as do its trends."], "members": [{"member": "HfMe4", "ωB97M-V": 14.5}, {"member": "Hf(NMe2)4", "ωB97M-V": 27.3}]}]}